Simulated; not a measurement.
{"formula": "TlCo2CrCl8", "space_group": "R-3", "property": "band gap", "method": {"name": "HSE06, without phonons or spin–orbit coupling, but for the values that name the coupling", "program": "dft", "known_error": "In our tests on 44 magnetic insulators of 3d metals, HSE06 missed the measured gap, mostly an edge of absorption, by 0.7 eV on average, and was usually too wide."}, "notes": ["The least direct gap is taken within one spin.", "HSE06's band edges were sought on its k-mesh, at points where the ground state's bands lie at or near their edges, and where its own levels pointed to a narrower gap. So a place that symmetry doesn't fix is usually taken from those bands, and is only rough.", "Excitations within a partly filled d shell can absorb light far below this gap.", "That is with the moments along c, and is only an estimate, since a magnet's band edges may be other states in the two methods.", "Coordinates of k are in the reciprocal axes of the conventional cell.", "The remaining notes are on the crystal's structure and ground state.", "r²SCAN+U+rVV10 can choose the wrong magnetic order, or give one to a crystal that really has none."], "caution": "The crystal's structure or ground state is in some doubt; see the notes after the results.", "values": {"band_gap_eV": 2.9, "gap_type": "indirect", "valence_top_at": "near k = (0.27, 0.1, 1.47)", "conduction_bottom_at": "zone-boundary point k = (0.5, 0, 0.5)", "least_direct_gap_eV": 2.97, "least_direct_gap_at": "zone-boundary point k = (0.5, 0, 0.5)", "band_gap_with_spin_orbit_eV": 2.9, "sizes_of_the_largest_moments_within_atomic_spheres_μB": {"Cr": 2.74, "Co": 2.57}}, "structure": {"cell": {"a": 6.083, "c": 26.292}, "sites": [["Tl", "3a", 0, 0, 0], ["Co", "6c", 0, 0, 0.2431], ["Cr", "3b", 0, 0, 0.5], ["Cl", "6c", 0, 0, 0.327], ["Cl", "18f", 0.0264, 0.3273, 0.552]], "relaxed_in": "r²SCAN+U+rVV10 (U = 2.3 eV on Co and 1 eV on Cr)", "starting_structure": "a calculated one from the Alexandria database"}, "ground_state": {"method": "r²SCAN+U+rVV10", "program": "dft", "energy_above_hull_meV_per_atom": 79, "band_gap_eV": 1.98, "band_gap_with_spin_orbit_eV": 1.98, "magnetic_order": "ferrimagnetic", "kind_of_order_is_decided_in_this_method": false}, "notes_on_the_results": {"notes": ["Both edges belong to the minority spin.", "Spin–orbit coupling doesn't change the gap in r²SCAN+U+rVV10 on this structure, and so is taken not to change HSE06's.", "The remaining notes are on the crystal's structure and ground state.", "The magnetic order is undecided, since the lowest states are too close to rank with confidence.", "The gap depends on the order: in r²SCAN+U+rVV10 and on the same k-points, another state, with opposed spins and no net moment, has a gap that is 0.09 eV wider."]}, "run_times": {"this_property": ["HSE06 single point with band energies (12 atoms, 32 k-points, bands at 2 k-points, spin-polarised): 61 s on 16 vCPUs (Intel Xeon)."]}}